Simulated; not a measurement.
{"formula": "CuNiP2O7", "space_group": "C2", "property": "infrared spectrum", "method": {"name": "r²SCAN+U (U = 2.4 eV on Ni), from the harmonic vibrations at Γ and the Born charges, with those charges from Berry phases, and with the electronic permittivity in HSE06", "program": "dft", "known_error": "In our tests of r²SCAN on 200 measured infrared and Raman lines of 41 crystals, half of the frequencies were within 1.6% and nine in ten within 7%, soft ones worst, but no intensity was compared with a measurement; none of those tests was on a magnet."}, "notes": ["In our tests HSE06's electronic permittivity was 5% below the measured one in MnO, and 7 to 25% below PBEsol+U's in four oxides.", "By symmetry, the optical modes are 14A + 16B, seen in both Raman and infrared spectra.", "Only a few kinds of bond are examined in naming a mode's motion, so it may also stretch others.", "The lines are at their harmonic, transverse frequencies. Stability away from Γ wasn't calculated. Intensities are areas, averaged over directions and for a mole of the formula as it's written. A relative one has the largest as 100. Brackets give the direction of the field that is absorbed. Only the main shares of the kinetic energy are given.", "The remaining notes are on the crystal's structure and ground state.", "r²SCAN binds monovalent Cu in oxides too weakly against divalent Cu and the metal, by about 0.1 eV for each Cu atom in our test against measurement. So it makes Cu₂O unstable against CuO and Cu, though the real one is stable.", "r²SCAN+U can choose the wrong magnetic order, or give one to a crystal that really has none."], "caution": "The crystal's structure or ground state is in some doubt; see the notes after the results.", "structure": {"cell": {"a": 6.587, "b": 8.198, "c": 4.51, "beta": 106.11}, "sites": [["Cu", "2a", 0, 0, 0], ["Ni", "2a", 0, 0.3746, 0], ["P", "4c", 0.2084, 0.6991, 0.4077], ["O", "2b", 0, 0.7418, 0.5], ["O", "4c", 0.1206, 0.1875, 0.282], ["O", "4c", 0.1941, 0.5412, 0.2371], ["O", "4c", 0.2314, 0.848, 0.2118]], "relaxed_in": "r²SCAN+U (U = 2.4 eV on Ni)", "starting_structure": "a calculated one from the Open Quantum Materials Database"}, "values": {"infrared_active_lines": 30, "strongest_line_cm-1": 1013, "its_intensity_km_per_mol": 2299, "total_intensity_km_per_mol": 8806, "highest_polar_longitudinal_frequency_cm-1": 1259, "lines": [{"frequency_cm-1": 64, "symmetry": "B (⊥ b)", "relative_intensity": 5, "raman_active": true, "kinetic_energy": "Cu 66%, O 26%"}, {"frequency_cm-1": 125, "symmetry": "A (∥ b)", "relative_intensity": 0, "raman_active": true, "kinetic_energy": "O 87%", "motion": "bends P₂O₇ groups"}, {"frequency_cm-1": 125, "symmetry": "B (⊥ b)", "relative_intensity": 4, "raman_active": true, "kinetic_energy": "Ni 71%, O 18%", "motion": "stretches Ni–O"}, {"frequency_cm-1": 153, "symmetry": "B (⊥ b)", "relative_intensity": 3, "raman_active": true, "kinetic_energy": "O 64%, Ni 25%"}, {"frequency_cm-1": 173, "symmetry": "B (⊥ b)", "relative_intensity": 1, "raman_active": true, "kinetic_energy": "Cu 48%, O 31%, Ni 16%"}, {"frequency_cm-1": 201, "symmetry": "A (∥ b)", "relative_intensity": 2, "raman_active": true, "kinetic_energy": "O 51%, Cu 40%"}, {"frequency_cm-1": 208, "symmetry": "B (⊥ b)", "relative_intensity": 0, "raman_active": true, "kinetic_energy": "O 88%", "motion": "turns P₂O₇ groups"}, {"frequency_cm-1": 219, "symmetry": "A (∥ b)", "relative_intensity": 2, "raman_active": true, "kinetic_energy": "O 54%, Ni 32%"}, {"frequency_cm-1": 298, "symmetry": "B (⊥ b)", "relative_intensity": 15, "raman_active": true, "kinetic_energy": "O 48%, Ni 21%, Cu 21%"}, {"frequency_cm-1": 303, "symmetry": "A (∥ b)", "relative_intensity": 3, "raman_active": true, "kinetic_energy": "O 64%, Cu 24%"}, {"frequency_cm-1": 350, "symmetry": "B (⊥ b)", "relative_intensity": 0, "raman_active": true, "kinetic_energy": "O 91%", "motion": "bends P₂O₇ groups"}, {"frequency_cm-1": 371, "symmetry": "A (∥ b)", "relative_intensity": 0, "raman_active": true, "kinetic_energy": "O 95%", "motion": "bends P₂O₇ groups"}, {"frequency_cm-1": 387, "symmetry": "B (⊥ b)", "relative_intensity": 1, "raman_active": true, "kinetic_energy": "O 64%, Ni 20%", "motion": "turns P₂O₇ groups"}, {"frequency_cm-1": 388, "symmetry": "A (∥ b)", "relative_intensity": 7, "raman_active": true, "kinetic_energy": "O 50%, Ni 36%", "motion": "stretches Ni–O"}, {"frequency_cm-1": 413, "symmetry": "A (∥ b)", "relative_intensity": 2, "raman_active": true, "kinetic_energy": "O 84%", "motion": "bends P₂O₇ groups"}, {"frequency_cm-1": 416, "symmetry": "B (⊥ b)", "relative_intensity": 4, "raman_active": true, "kinetic_energy": "O 85%", "motion": "bends P₂O₇ groups"}, {"frequency_cm-1": 493, "symmetry": "A (∥ b)", "relative_intensity": 1, "raman_active": true, "kinetic_energy": "O 93%", "motion": "bends P₂O₇ groups"}, {"frequency_cm-1": 512, "symmetry": "B (⊥ b)", "relative_intensity": 16, "raman_active": true, "kinetic_energy": "O 59%, P 35%", "motion": "bends P₂O₇ groups"}, {"frequency_cm-1": 516, "symmetry": "B (⊥ b)", "relative_intensity": 23, "raman_active": true, "kinetic_energy": "O 75%, P 25%", "motion": "bends P₂O₇ groups"}, {"frequency_cm-1": 524, "symmetry": "A (∥ b)", "relative_intensity": 0, "raman_active": true, "kinetic_energy": "O 60%, P 37%", "motion": "bends P₂O₇ groups"}, {"frequency_cm-1": 580, "symmetry": "B (⊥ b)", "relative_intensity": 9, "raman_active": true, "kinetic_energy": "O 77%, P 22%", "motion": "bends P₂O₇ groups"}, {"frequency_cm-1": 590, "symmetry": "A (∥ b)", "relative_intensity": 11, "raman_active": true, "kinetic_energy": "O 83%, P 17%", "motion": "bends P₂O₇ groups"}, {"frequency_cm-1": 724, "symmetry": "A (∥ b)", "relative_intensity": 3, "raman_active": true, "kinetic_energy": "P 61%, O 39%", "motion": "stretches P–O symmetrically"}, {"frequency_cm-1": 922, "symmetry": "B (⊥ b)", "relative_intensity": 31, "raman_active": true, "kinetic_energy": "O 85%, P 15%", "motion": "stretches P–O"}, {"frequency_cm-1": 1000, "symmetry": "A (∥ b)", "relative_intensity": 35, "raman_active": true, "kinetic_energy": "O 69%, P 31%", "motion": "stretches P–O"}, {"frequency_cm-1": 1013, "symmetry": "B (⊥ b)", "relative_intensity": 100, "raman_active": true, "kinetic_energy": "O 58%, P 42%", "motion": "stretches P–O antisymmetrically"}, {"frequency_cm-1": 1043, "symmetry": "A (∥ b)", "relative_intensity": 4, "raman_active": true, "kinetic_energy": "O 67%, P 33%", "motion": "stretches P–O"}, {"frequency_cm-1": 1098, "symmetry": "B (⊥ b)", "relative_intensity": 32, "raman_active": true, "kinetic_energy": "O 95%", "motion": "stretches P–O antisymmetrically"}, {"frequency_cm-1": 1169, "symmetry": "B (⊥ b)", "relative_intensity": 16, "raman_active": true, "kinetic_energy": "O 62%, P 38%", "motion": "stretches P–O antisymmetrically"}, {"frequency_cm-1": 1169, "symmetry": "A (∥ b)", "relative_intensity": 52, "raman_active": true, "kinetic_energy": "O 66%, P 34%", "motion": "stretches P–O antisymmetrically"}]}, "ground_state": {"method": "r²SCAN+U", "program": "dft", "energy_above_hull_meV_per_atom": 19, "magnetic_order": "antiferromagnetic"}, "notes_on_the_results": {"notes": ["The Born charges, as means over directions and each element's atoms, are 2.30 for Cu, 2.30 for Ni, 4.06 for P and −1.82 for O. A line's dipole needn't follow from the mean Born charges, since their principal values run from −3.86 to −0.98 for O.", "The remaining notes are on the crystal's structure and ground state.", "The crystal lies 19 meV per atom above another structure of this formula, one built by analogy with a form of CuZnP₂O₇, in space group P-1.", "The crystal has moments on Cu, which has no U, and in our tests on such compounds the gap in r²SCAN+U was typically a third of HSE06's."]}, "run_times": {"this_property": ["r²SCAN+U finite-difference Γ-point phonons with their ground state, 2 runs (22 atoms, spin-polarised): 6.9 min (96 k-points) and 58 min (384 k-points) on 16 vCPUs.", "r²SCAN+U single point with Berry-phase polarisation, 37 runs (22 atoms, 196 k-points, spin-polarised): 26 s to 3.9 min each on 16 vCPUs, summing to 43 min.", "HSE06 single point (22 atoms, 45 k-points, spin-polarised): 54 s on 16 vCPUs (AMD EPYC).", "HSE06 DFPT permittivity and Born charges with their ground state (22 atoms, 45 k-points, further k-points of its own for the field's response, spin-polarised): 9.1 min on 32 vCPUs (Intel Xeon).", "Together these used 34 vCPU-hours."]}}